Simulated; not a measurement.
{"formula": "K2Cu3MgF12", "space_group": "R-3m", "property": "plasma frequency and Fermi velocity", "method": {"name": "r²SCAN", "program": "The DFT code and BoltzTraP2 26.3.1", "known_error": "In our tests on 28 metals, its plasma frequencies missed the measured ones by 13% in the median and were mostly too high, most of all in the magnets Fe and FeSn, at 1.7 and 2.6 times the measured."}, "notes": ["BoltzTraP2 interpolated the bands from 595 irreducible k-points. The sums over the Fermi surface are at 300 K, without spin–orbit coupling, averaged over magnetic domains. The plasma frequency is Drude's, unscreened. All electrons are taken to have one mean free path λ, which isn't calculated. Correlations that make electrons heavier are left out.", "These are the figures of the magnetic order that is given, and can change much with that order.", "The remaining notes are on the crystal's structure and ground state.", "Without a U, r²SCAN can turn an insulating oxide or halide with moments into a metal.", "r²SCAN can give a metal moments that are too large, or that the real one lacks, and can choose the wrong order."], "caution": "Some of these results are doubtful; see the notes after them.", "values": {"plasma_frequency_eV": 1.19, "rms_fermi_velocity_1e5_m_per_s": 1.66, "resistivity_times_mean_free_path_1e-16_ohm_m2": 74.2, "lowest_plasma_frequency_eV": 0.09, "highest_plasma_frequency_eV": 1.46, "resistivity_times_mean_free_path_along_best_axis_1e-16_ohm_m2": 49.7, "resistivity_times_mean_free_path_along_worst_axis_1e-16_ohm_m2": null, "spin_polarisation_of_current_percent": -62}, "structure": {"cell": {"a": 7.21, "c": 17.13}, "sites": [["K", "6c", 0, 0, 0.352], ["Cu", "9d", 0.5, 0, 0.5], ["Mg", "3a", 0, 0, 0], ["F", "18h", 0.1281, 0.8719, 0.1903], ["F", "18h", 0.1341, 0.8659, 0.9398]], "relaxed_in": "r²SCAN", "starting_structure": "a calculated one from the Alexandria database"}, "ground_state": {"method": "r²SCAN", "program": "dft", "energy_above_hull_meV_per_atom": 7, "magnetic_order": "ferrimagnetic", "kind_of_order_is_decided_in_this_method": false}, "notes_on_the_results": {"notes": ["The plasma frequency is 1.46 eV in the ab plane and 0.09 along c, with a root mean square of 1.19.", "The resistivity times λ is 49.7 × 10⁻¹⁶ Ω m² in the ab plane and 4500 along c, with a harmonic mean of 74.2. A product of over 999 isn't given as a value, since it is only rough, and the k-mesh's noise can make it far too low.", "The mean plasma frequency is 0.52 eV for the majority spin and 1.08 eV for the minority spin, which add in squares. In these sums the two spins have 0.22 and 0.06 states per eV and atom, with root-mean-square velocities of 0.81 and 3.21 × 10⁵ m/s. With one relaxation time, the current's spin polarisation is 62%, in favour of the minority spin.", "A plasma frequency under 0.2 eV may be mostly the k-mesh's noise.", "The remaining notes are on the crystal's structure and ground state.", "The magnetic order is undecided, since the lowest states are too close to rank with confidence.", "In its magnetic order, a distortion strains the crystal by up to 1.0% and shifts atoms by up to 0.05 Å, which is averaged out in the structure that is given.", "The ground state's Fermi level lies about 0.4 eV above a gap of about 0.7 eV, with 1 electron between them for every 18 atoms."]}, "run_times": {"this_property": ["r²SCAN single point with band energies, 6 runs (18 atoms, 484 k-points, spin-polarised): from 36 s (bands at 297 k-points) to 1.8 min (bands at 320 k-points) on 16 vCPUs, summing to 7.4 min.", "BoltzTraP2, band interpolation and Boltzmann transport, 3 runs (18 atoms, 3 bands): from 1 s (88 irreducible k-points) to 2 s (595 irreducible k-points) on 4 vCPUs (AMD EPYC), summing to 4 s.", "Together these used 2.0 vCPU-hours."]}}